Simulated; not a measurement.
{"formula": "Y2AlSi", "space_group": "P2_1/m", "property": "magnetic ground state among collinear orders", "method": {"name": "r²SCAN", "program": "dft", "known_error": "On metals with no moment on V to Ni or in an f shell in our tests, it told rightly whether a magnet has a net moment or is an antiferromagnet in 4 of 7, gave moments to 7 of 18 that have no magnetic order, and made weak magnets' moments several times too large. Its competing phases and elements may have used any of our builds. Put on one zero, their energies agreed within 0.13 meV per atom in nine of ten, but about one magnetic run in fifty ended in another state."}, "notes": ["The moments are spins alone, and a site's is that within a sphere whose radius is about 0.4 of its atom's shortest bond.", "A label such as Y1 counts that element's sites, in the structure's order."], "caution": "Some of these results are doubtful; see the notes after them.", "structure": {"cell": {"a": 5.853, "b": 3.978, "c": 8.486, "beta": 107.92}, "sites": [["Y", "2e", 0.2031, 0.25, 0.4239], ["Y", "2e", 0.7194, 0.25, 0.9338], ["Al", "2e", 0.639, 0.25, 0.2854], ["Si", "2e", 0.1443, 0.25, 0.7886]], "relaxed_in": "r²SCAN", "starting_structure": "a calculated one from the Alexandria database"}, "values": {"magnetic_order": "antiferromagnetic", "kind_of_order_is_decided_in_this_method": true, "net_moment_μB_per_formula_unit": 0.0, "site_moments_μB": {"Y1": [0.1, -0.1], "Y2": [0.11, -0.11]}, "list_of_orders": [{"order": "the ground state's order", "energy_meV_per_magnetic_atom": -7.9}, {"order": "parallel spins", "energy_meV_per_magnetic_atom": 0}, {"order": "no moments", "energy_meV_per_magnetic_atom": 4.4}]}, "ground_state": {"method": "r²SCAN", "program": "dft", "energy_above_hull_meV_per_atom": 5}, "notes_on_the_results": {"notes": ["By their coarse meshes of k-points, the list's energies can be several meV off.", "The crystal lies 5 meV per atom above another structure of this formula, one built by analogy with a form of Pr₂AlSi, in space group Amm2.", "Spins are opposed in all of the Y1–Y1 pairs at 3.63 Å and in all of the Y2–Y2 pairs at 3.69 Å. The spins form (1 0 −1) layers 2.4 to 3.1 Å apart, two up and two down. Only some starts reach its moments, and DFT often gives such a metal moments that the real one lacks, so this one's may not be real.", "This is the lowest state found from seven collinear starts. The list's distances and energies, per Y, are from rougher runs with fewer k-points, on the structure relaxed from parallel spins. With the two compared states relaxed and with the full k-points, this state lies 7.4 meV per Y below parallel spins."]}}